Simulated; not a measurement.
{"formula": "Sr2ZnSi2O7", "space_group": "P-42_1m", "property": "point defect", "of": {"defect": "La on Sr's site"}, "method": {"name": "HSE06 supercell at one k-point, with the atoms held where r²SCAN left them after a search in PBEsol, and corrected for its size", "program": "VASP 6.6.1, with our DFT code for the band gap and the permittivities, and pydefect 0.10.1 for the correction"}, "notes": ["Charges from +1 to −1 were calculated, in a supercell of 48 atoms whose images lie 9.5 Å apart. There, at one mean-value k-point, away from Γ, VASP relaxed eleven defect structures with PBEsol, and then, with r²SCAN, the best at each charge that the defect held. A relaxation stops, often at its first step in the second functional, once it is predicted to gain under 4 meV more in the first or 8 meV in the second, and that gain is counted. One that runs out of steps may have up to 50 meV left. The size correction (after Kumagai and Oba) uses a static permittivity of 6.9 to 8.8 by axis.", "Only the nearest neighbours are listed, so longer bonds may be left out.", "The remaining notes are on the crystal's structure and ground state.", "The gap in r²SCAN is typically 20 to 30% too narrow, by our tests."], "caution": "Some of these results are doubtful; see the notes after them.", "structure": {"cell": {"a": 8.002, "c": 5.169}, "sites": [["Sr", "4e", 0.1655, 0.6655, 0.4931], ["Zn", "2a", 0, 0, 0], ["Si", "4e", 0.3613, 0.8613, 0.0529], ["O", "2c", 0, 0.5, 0.8393], ["O", "4e", 0.3603, 0.8603, 0.7432], ["O", "8f", 0.0799, 0.1903, 0.8012]], "relaxed_in": "r²SCAN", "starting_structure": "a calculated one from the Materials Project"}, "values": {"host_band_gap_eV": 5.81, "stable_charges": null, "transition_levels": [{"charges": "+1/0", "above_valence_band_eV": null, "below_conduction_band_eV": null}]}, "ground_state": {"method": "r²SCAN", "program": "our DFT code", "energy_above_hull_meV_per_atom": 0, "magnetic_order": "none"}, "notes_on_the_results": {"notes": ["VASP then ran HSE06 on two of the defect's structures and on the perfect cell, with the atoms held. Those are the states that were stable in r²SCAN or might become so, with any other spin that lay lowest in PBEsol but that neither of the two could hold, and the hybrid hasn't tested any other charge. The valence-band top is the perfect cell's highest level, moved by r²SCAN's step from its k-point to the true top, and the gap of 5.8 eV is HSE06's by our DFT code.", "The study in r²SCAN has these doubts. At a charge of 0 the electron settles on La, whose empty 4f levels r²SCAN puts too low, so that charge's energy and levels aren't settled. The hybrid ran only on its structures, so a level beside a charge of 0 isn't settled here either.", "As the Fermi level rises through the gap, the defect's charge seems to go from +1 to 0. (+1/0) isn't settled: at a charge of 0, the study in r²SCAN, with self-interaction taken out, traps its electron, and the hybrid binds it less than that study does, and by under 0.6 eV if at all, on a structure from that study. It isn't known whether the defect can turn negative.", "Counting from the valence-band top, the study from r²SCAN's energies, in the same gap, has (+1/0) at 4.62 eV. That study's energy at a charge of 0 isn't plain r²SCAN's, whose self-interaction tends to spread a carrier. The trapped electron's energy is taken from its orbital, as calculated in the same structure without that carrier. Not all of that study's levels are settled.", "At a charge of +1, it has 8 O at 2.47 to 2.67 Å, where Sr had 8 O at 2.55 to 2.78 Å.", "With self-interaction taken out, the study in r²SCAN traps an electron 1.19 eV from the conduction-band bottom, at a charge of 0. Methods can differ by half an eV or more on such a carrier, even on one structure.", "Where La has a partly filled d or f shell, its levels are less sure, since its structures and spins come from semilocal functionals, and a hybrid too can misplace such a shell. At a charge of −1 the extra electrons spread widely from each of the search's usual starting structures that settled in PBEsol, whose conduction band lies too low. So four distorted starting structures were relaxed again at a k-point where that band lies 0.88 eV higher. The lowest structure that kept those electrons localised was relaxed in r²SCAN at the usual k-point, and kept them there too.", "These further numbers aren't settled. A state at a charge of 0 isn't counted, since a carrier is bound less than in r²SCAN with its self-interaction taken out. If it is counted, then by HSE06's own states, at +1 and 0, (+1/0) lies 0.36 eV inside the conduction band.", "No starting structure put a second electron into the first one's distortion, so a state with two may lie lower than any here, which would deepen its level or add one.", "HSE06 often makes so wide a gap too narrow, by a few tenths of an eV or, in the widest, by over 2 eV, so levels may lie further from one edge or both than is given, and one just inside the true gap may be missed."], "on_the_method": {"known_error": "Twenty donors' levels were 0.13 eV from measured ones on average, but the eight deeper than 0.1 eV were 0.3 off and the worst 1.2."}}, "run_times": {"this_property": ["Our DFT code, r²SCAN single point (24 atoms, 24 k-points): 7 s on 4 vCPUs (AMD EPYC 9R45).", "Our DFT code, HSE06 single point (24 atoms, 16 k-points): 37 s on 16 vCPUs (Intel Xeon).", "Our DFT code, r²SCAN single point with band energies (24 atoms, 54 k-points, bands at 4 k-points): 20 s on 4 vCPUs (Intel Xeon).", "Our DFT code, r²SCAN DFPT Γ-point phonons, permittivity and Born charges with their ground state (24 atoms, 24 k-points, further k-points of its own for the field's response): 2.5 min on 4 vCPUs (Intel Xeon 6975P-C).", "pydefect, finite-size charge corrections, 15 runs: 2 to 3 s each on 4 vCPUs (AMD EPYC), summing to 36 s.", "Its runs, timed or not, include those on the perfect crystal, and the semilocal search for the defect's structures."]}}